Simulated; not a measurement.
{"formula": "LiSi2N3", "space_group": "Cmc2_1", "property": "point defect", "of": {"defect": "Fe on Li's site"}, "method": {"name": "DD-RSH-CAM supercell at one k-point, with the atoms held where r²SCAN left them after a search in PBEsol, and corrected for its size", "program": "VASP 6.6.1, with our DFT code for the band gap and the permittivities, and pydefect 0.10.1 for the correction", "known_error": "Only four levels of V to Ni in semiconductors were checked, which were 0.5 eV from measured ones on average and up to 1.2."}, "notes": ["Charges from +3 to −3 were calculated, in a supercell of 96 atoms whose images lie 10.6 Å apart. There, at one mean-value k-point, away from Γ, VASP relaxed 38 defect structures with PBEsol, and then, with r²SCAN, the best at each charge that the defect held. A relaxation stops, often at its first step in the second functional, once it is predicted to gain under 4 meV more in the first or 8 meV in the second, and that gain is counted. One that runs out of steps may have up to 50 meV left. The size correction (after Kumagai and Oba) uses a static permittivity of 7.7 to 9.5 by axis.", "Only the nearest neighbours are listed, so longer bonds may be left out.", "The remaining notes are on the crystal's structure and ground state.", "The gap in r²SCAN is typically 20 to 30% too narrow, by our tests."], "caution": "Some of these results are doubtful; see the notes after them.", "values": {"host_band_gap_eV": 7.66, "stable_charges": [2, 1, 0, -1, -2], "transition_levels": [{"charges": "+2/+1", "above_valence_band_eV": 1.51, "below_conduction_band_eV": 6.14}, {"charges": "+1/0", "above_valence_band_eV": 5.41, "below_conduction_band_eV": 2.25}, {"charges": "0/-1", "above_valence_band_eV": 6.52, "below_conduction_band_eV": 1.14}, {"charges": "-1/-2", "above_valence_band_eV": 7.6, "below_conduction_band_eV": 0.06}]}, "structure": {"cell": {"a": 9.206, "b": 5.286, "c": 4.778}, "sites": [["Li", "4a", 0, 0.159, 0], ["Si", "8b", 0.1658, 0.3366, 0.4875], ["N", "4a", 0, 0.2255, 0.5666], ["N", "8b", 0.1981, 0.3606, 0.126]], "relaxed_in": "r²SCAN", "starting_structure": "a calculated one from the Materials Project"}, "ground_state": {"method": "r²SCAN", "program": "our DFT code", "energy_above_hull_meV_per_atom": 0, "magnetic_order": "none"}, "notes_on_the_results": {"notes": ["VASP then ran DD-RSH-CAM on seven of the defect's structures and on the perfect cell, with the atoms held. Those are the states that were stable in r²SCAN or might become so, with any other spin that lay lowest in PBEsol but that neither of the two could hold, and the hybrid hasn't tested any other charge. The valence-band top is the perfect cell's highest level, moved by r²SCAN's step from its k-point to the true top, and the gap of 7.7 eV is DD-RSH-CAM's by our DFT code. DD-RSH-CAM's share of exact exchange falls from 100% at short range to 25% at long range, which is the inverse of the crystal's electronic permittivity, and is half way between at 0.3 Å.", "As the Fermi level rises through the gap, the defect's charge goes from +2 to +1, then 0, then −1, then −2. (+2/+1) lies 1.51 eV above the valence-band top and 6.14 eV below the conduction-band bottom. (+1/0) lies 5.41 eV above the valence-band top and 2.25 eV below the conduction-band bottom. (0/−1) lies 6.52 eV above the valence-band top and 1.14 eV below the conduction-band bottom. (−1/−2) lies 7.60 eV above the valence-band top and 0.06 eV below the conduction-band bottom.", "Counting from the valence-band top, the study from r²SCAN's energies, in HSE06's gap of 6.5 eV, has (+2/+1) at 1.10 eV; (+1/0) at 3.78 eV; (0/−1) at 4.84 eV; (−1/−2) at 5.72 eV; (−2/−3) at 5.81 eV. That puts (+2/+1) 5.40 eV, (+1/0) 2.72 eV, (0/−1) 1.66 eV, (−1/−2) 0.78 eV and (−2/−3) 0.69 eV below HSE06's conduction-band bottom.", "At a charge of +1, with four unpaired electrons and 97% of the atoms' spin on one Fe, it has 4 N at 1.99 to 2.17 Å, where Li had 4 N at 2.06 to 2.20 Å. At a charge of 0, with three unpaired electrons and 98% of the atoms' spin on one Fe, it has 4 N at 2.10 to 2.24 Å, where Li had 4 N at 2.06 to 2.20 Å. At a charge of +2, with five unpaired electrons and 91% of the atoms' spin on one Fe, it has 5 N at 1.98 to 2.40 Å, where Li had 4 N at 2.06 to 2.20 Å. At a charge of −1, with two unpaired electrons and 87% of the atoms' spin on one Fe, it has 3 N at 2.00 to 2.21 Å, where Li had 4 N at 2.06 to 2.20 Å (of which 1 N is now 2.45 Å away), and lies 0.5 Å off the site. At a charge of −2, with one unpaired electron and 79% of the atoms' spin on one Fe, it has 3 N at 2.09 to 2.16 Å and 2 Si at 2.37 Å, where Li had 4 N at 2.06 to 2.20 Å (of which 1 N is now 2.68 Å away), and lies 0.7 Å off the site.", "At a charge of −1, DD-RSH-CAM leaves a force of 1.1 eV/Å, net of any in the perfect cell, on an atom, so that state might gain up to some tenths of an eV by relaxing.", "Where Fe has a partly filled d or f shell, its levels are less sure, since its structures and spins come from semilocal functionals, and a hybrid too can misplace such a shell. That near the conduction-band bottom, and at so high a charge, (−1/−2) may not lie in the gap at all, given the error of the correction for the cell's size."]}, "run_times": {"this_property": ["Our DFT code, r²SCAN DFPT permittivity and Born charges with their ground state (12 atoms, 96 k-points, further k-points of its own for the field's response): 16 s on 4 vCPUs (Intel Xeon 6975P-C).", "Our DFT code, RPA@r²SCAN dielectric matrix at one q-point with its ground state (12 atoms, 6 k-points, 1,043 empty bands, 150 eV screening cutoff): 21 s on 16 vCPUs (Intel Xeon).", "Our DFT code, DD-RSH-CAM single point (12 atoms, 48 k-points): 19 s on 16 vCPUs (Intel Xeon).", "Our DFT code, DD-RSH-CAM's screened stand-in single point with band energies (12 atoms, 48 k-points, bands at 6 k-points): 48 s on 16 vCPUs (Intel Xeon).", "Our DFT code, r²SCAN single point (12 atoms, 96 k-points): 4 s on 4 vCPUs (Intel Xeon 6975P-C).", "Our DFT code, HSE06 single point with band energies (12 atoms, 48 k-points, bands at 6 k-points): 32 s on 16 vCPUs (AMD EPYC).", "Our DFT code, r²SCAN single point with band energies (12 atoms, 216 k-points, bands at 4 k-points): 13 s on 4 vCPUs (Intel Xeon).", "Our DFT code, r²SCAN DFPT Γ-point phonons, permittivity and Born charges with their ground state (12 atoms, 96 k-points, further k-points of its own for the field's response): 46 s on 4 vCPUs (Intel Xeon 6975P-C).", "pydefect, finite-size charge corrections, 47 runs: 2 to 4 s each on 4 vCPUs, summing to 1.9 min.", "Its runs, timed or not, include those on the perfect crystal, and the semilocal search for the defect's structures."]}}